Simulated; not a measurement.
{"formula": "YMoC2", "space_group": "Pnma", "property": "orbital make-up of the electronic states", "method": {"name": "r²SCAN, with Löwdin's projections of the states", "program": "our DFT code", "known_error": "In our tests on 61 crystals, our DFT code and VASP agreed within 0.05 eV on a centre and 1 point on a share nine times in ten, but another choice of orbitals often changes a share by 10 to 60% of itself, and typically moves a centre by 0.1 eV, or by 0.3 for an early metal's d and 0.7 for a metal's p."}, "notes": ["Our DFT code projects the states on free atoms' orbitals, made orthogonal by Löwdin's method, and our own script averages over energy, so counts and shares are approximate.", "A shell's centre is the mean energy of the middle 80% of its filled states, over all its element's atoms, and its marks are the means around their 10% and 90% points. Its count includes its share of the bonds, so a formally empty shell has one too.", "Energies are from the Fermi level, and states are counted down to −17 eV. A shell may have gaps between its marks, so its centre is a mean and needn't be a level. Weight in a distant band can pull a mark far out, and the centre too.", "Densities of states are of both spins, and are converged to about 5%, except beside narrow peaks and in dips. Those at the Fermi level are averaged over about 0.1 eV, so beside a steep edge they take in its tail.", "The rest of the states lies in shells that aren't named, such as most elements' outer s, or in no orbital, as between the atoms. Most metals' empty p shells aren't projected on, so their neighbours' counts and shares take in part of that weight.", "The d shell of Y is wide enough to take in part of the neighbours' states, so its weight in the filled states and at the Fermi level can be too high."], "values": {"filled_shells": {"Y 4d": {"electrons_per_atom": 2.0, "centre_eV": null, "lower_mark_eV": null, "upper_mark_eV": -0.8}, "Mo 4d": {"electrons_per_atom": 4.8, "centre_eV": null, "lower_mark_eV": null, "upper_mark_eV": -1.0}, "C 2p": {"electrons_per_atom": 3.2, "centre_eV": -3.38, "lower_mark_eV": -5.1, "upper_mark_eV": -1.2}}, "states_at_the_fermi_level_per_eV_per_atom": 0.33, "mean_states_per_eV_per_atom_in_ranges_from_the_fermi_level": {"−1.5 to 0 eV": 0.32, "−0.3 to 0 eV": 0.29, "0 to 0.3 eV": 0.4, "0 to 1.5 eV": 0.36}, "shares_at_the_fermi_level_percent": {"Mo 4d": 46, "C 2p": 28, "Y 4d": 22, "the rest": 4}, "states_at_the_fermi_level_per_eV_per_atom_of_its_element": {"Y 4d": 0.29, "Mo 4d": 0.61, "C 2p": 0.19}}, "structure": {"cell": {"a": 5.704, "b": 3.394, "c": 10.758}, "sites": [["Y", "4c", 0.0873, 0.25, 0.1378], ["Mo", "4c", 0.4011, 0.25, 0.8897], ["C", "4c", 0.1573, 0.25, 0.7526], ["C", "4c", 0.221, 0.25, 0.4821]], "relaxed_in": "r²SCAN", "starting_structure": "a calculated one from the Materials Project"}, "ground_state": {"method": "r²SCAN", "program": "our DFT code", "energy_above_hull_meV_per_atom": 29, "magnetic_order": "none"}, "notes_on_the_results": {"notes": ["Part of Y 4d lies far down, among the s bands, which pull its lower mark down to −10.7 eV, and can pull its centre too, which comes out at −3.87 eV, so neither is given as a value.", "Part of Mo 4d lies far down, among the s bands, which pull its lower mark down to −8.6 eV, and can pull its centre too, which comes out at −3.89 eV, so neither is given as a value.", "Within 1.5 eV of the Fermi level the density of states, per eV and atom and averaged over about 0.1 eV, is highest (0.61) at +1.35 eV. Within 1.5 eV of the Fermi level it is lowest (0.17) at +0.75 eV."]}, "run_times": {"this_property": ["Our DFT code, r²SCAN single point with density of states (16 atoms, 264 k-points, 1,368-point k-mesh for the density of states): 32 s on 16 vCPUs (AMD EPYC)."]}}